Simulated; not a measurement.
{"film": "amorphous In–Ga–Zn oxide (In:Ga:Zn = 1:3:6)", "defect": "two H in an oxygen vacancy", "series": "Pairs of H in oxygen vacancies in amorphous In–Ga–Zn oxide (In:Ga:Zn = 1:3:6), from site to site", "method": "Plane-wave PAW DFT in our DFT code, at the one k-point (¼, ¼, ¼) and at the film's own fixed lattice. r²SCAN found the structures, with the middle of a smooth cutoff at 330 eV in the searches and then at 540 eV. HSE06, DD-PBE0 and HISS are single points at those structures, at 510 eV. DD-PBE0 has 1/ε∞ = 0.288 of exact exchange, by the film's calculated ε∞, and HISS is a double range-separated hybrid. An even number of electrons was relaxed without spin, and then tested for a lower magnetic state in r²SCAN, but in the hybrids only at saddles with a narrow gap. \"HSE06, relaxed\" is no single point, but has each structure converged again in HSE06. At each charge DFT relaxed starting structures about the site, and for a full shell that stayed there a learned potential proposed more. The lowest form at the site was taken, which needn't be the lowest in the cell. Where hops were searched, it then settled, step by step, into any lower minimum that it reaches with its electrons kept, either over less than 0.2 eV or, if that minimum is no hop away, by a way no higher than its lowest hop. Values are for the settled form unless they say otherwise. At charge 0 only forms with both H on metals were searched, and others may lie lower. At +2, which was searched less widely, the pair is H₂, or one H on metal with a hydroxyl near it. A formation energy has the Fermi level at the conduction edge, counts O from ½O₂ and H from ½H₂ at rest, and has Kumagai and Oba's correction for a charge's images. A level (q/q′) is the Fermi level at which those charges tie. Levels are counted from the same method's conduction edge in the perfect cell, with its atoms at rest, so a negative one is in the gap and a positive one in the band. That edge is at Γ, from a 2×2×2 mesh. Electrons that spread over more than a quarter of the atoms are the band's, and give no value. Atoms' shares and charges, lengths and harmonic wavenumbers are r²SCAN's. A free energy adds the ideal gas and three modes for each atom that comes or goes, and no other change in the film's vibrations or edges. To see whether the glass itself had relaxed, each full shell's form was undone, with any missing O put back in the best of up to 25 holes. A form one hop away wasn't, and may include such a gain. It's the end of one of the lowest few hops, and others may end lower. In, Ga and Zn count as bonded to O within 2.65, 2.35 and 2.5 Å, and to H within 2.45, 2.2 and 2.25. A bond to O is broken or made if it passes that by 0.15 Å on both sides. Coordinates are in Å from the O, the vacant site, the H or the middle of two H.", "film's_making": "The film is modelled by 8 cubic, periodic and stoichiometric cells of 154 atoms, with no surface and no hydrogen of their own. A learned potential cooled each from a melt, at 10 K/ps from 1,900 to 700 K, at no pressure. r²SCAN relaxed the cells to zero pressure, though a cube keeps a shear stress of about 1 GPa, and aged them: it put a vacancy (neutral, and +2) or a proton at each O, or a hydride beside each metal atom, relaxed, undid that and relaxed again, and kept any form that was over 0.04 eV lower with no O–O or metal–metal bond. A wider search can still find lower ones. A sputtered or ALD film isn't made so, and its structure may differ.", "known_errors": "At 34 sites r²SCAN's search was repeated with twice the effort and another seed. Of their 60 forms, 49 kept their energy within 0.05 eV. Seven came out lower, by up to 0.4 eV (about 30% of r²SCAN's gap), and four higher, by up to 0.75. Forms in five compositions were relaxed again in cells eight times as large, in r²SCAN at the lower cutoff and with no new search. Some bare vacancies then gave their electrons to the band, and fell by 0.4 to 1.5 eV (30% of r²SCAN's gap or more), so the small cell can hold forms that a film wouldn't. They were all three neutral ones whose filled level lay within 0.3 eV of the conduction edge, three of 13 from there to 0.7, and seven of nine at +1 within 0.6, but none of 13 deeper forms. With electrons kept at the defect, 39 levels moved by 0.05 eV (root mean square; 4% of that gap), and 81 formation energies by 0.06, but 20 others, in which more than five atoms move over 0.5 Å, by 0.18 (15%). At the same structures, 16 r²SCAN levels differed in VASP by 0.04 eV, and 40 formation energies by 0.07 (root mean squares; 3 and 5% of the gap). From each method's conduction edge, 29 levels lay on average 0.57 eV higher in r²SCAN than in the RPA with G₀W₀'s edge, and 0.40 higher in HSE06 (19 and 14% of G₀W₀'s gap). DD-PBE0's and HISS's differed from the RPA's by 2 and 5% of it (root mean squares), though their gaps are 17% wider.", "lab_check": "We found no measured thermodynamic level or formation energy of this defect in an amorphous film, so those and their trends with composition are unchecked. HSE06's gap of amorphous InGaZnO₄ is 21% under measured ones, and DD-PBE0's and HISS's are 8 to 9% over.", "cell": {"atoms": "In7 Ga21 Zn42 O84", "side_Å": 12.48, "film's_density_g/cm³": 5.44}, "site": "cell 8, site 103 (Ga2Zn), an O that was chosen at random, apart from its cell's others", "that_O_in_the_perfect_film": {"its_metals_(and_how_many_O_each_has)": "Ga at 1.82 Å (4 O), Ga at 1.83 Å (4 O), Zn at 1.98 Å (4 O)", "Bader_charge_e": -1.33, "electron's_potential_energy_over_the_mean_at_O_eV": -0.22, "atoms_within_3.5_Å_xyz": "O 0.00 0.00 0.00; Ga -0.63 0.08 -1.71; Ga -0.47 -1.51 0.93; Zn 1.24 1.07 1.11; O 0.84 0.68 -2.63; O -0.11 2.06 1.99; O 1.09 -2.32 1.38; O -1.23 -1.06 2.53; O -1.19 -1.55 -2.35; O -2.24 1.07 -1.85; O 1.95 2.43 -0.23; O -1.62 -2.69 0.19; Zn -1.93 2.13 1.30; Ga 2.17 1.72 -1.94; O 2.50 0.31 2.31"}, "cell's_gap_eV": {"r²SCAN": 1.4, "HSE06": 2.58, "DD-PBE0": 3.66, "HISS": 3.5, "HSE06, relaxed": 2.62}, "calculated_static_permittivity_in_the_correction": 11.7, "charges": [{"charge": "+2", "starting_structures": "31", "hydrogen_is": "one H on metal and a hydroxyl", "hydrogen": [{"nearest_O_Å": 2.703, "its_metals": "Ga at 1.69 Å (3 O), Ga at 1.70 Å (3 O)", "other_H_Å": 4.339, "Bader_charge_e": -0.46}, {"nearest_O_Å": 0.982, "next_O_Å": 1.95, "between_those_O_Å": 2.92, "nearest_O's_metals": "Zn at 2.03 Å (5 O), Zn at 2.19 Å (4 O), In at 2.28 Å (6 O)", "other_H_Å": 4.339, "Bader_charge_e": 0.6}], "from_the_chosen_site_Å": 2.2, "film's_change": {"furthest_move": "Zn by 0.58 Å", "move_over_0.5_Å": "1 Zn"}, "atoms_within_3.5_Å_xyz": "O 0.26 -0.31 1.06; Ga -1.38 0.42 0.73; H -1.18 1.81 -0.20; H 1.18 -1.81 0.20; Ga 1.81 0.58 1.70; O -2.50 -0.77 -0.01; O 1.82 -2.47 -0.15; Zn 0.18 -1.49 2.73; Ga -1.61 2.03 -1.84; O -0.38 -2.22 -2.29; O -2.08 0.76 2.36; O 3.16 0.56 0.50; O -2.12 0.42 -2.50; Zn 1.49 -2.15 -2.29", "H's_wavenumbers_cm⁻¹": [3428, 1643, 1049, 1036, 902, 610], "formation_energy_eV": {"r²SCAN": 3.06, "HSE06": 3.46, "DD-PBE0": 4.4, "HISS": 4.45, "HSE06, relaxed": 3.49}, "of_which_the_images'_correction_in_r²SCAN_eV": 0.5, "to_add_for_a_free_energy_eV": {"for its O, against 0.2 bar of O₂": {"100 °C": -0.4}, "for its H, against 0.05 bar of H₂": {"100 °C": 0.77}, "note": "Those two gases can't be in equilibrium together. In H₂, water sets a far lower potential for O, which wasn't calculated."}}, {"charge": "+1", "starting_structures": "2, of which 1 trapped their charge elsewhere in the film and 1 gave electrons to the conduction band", "no_form": "r²SCAN found none here, and the hybrids weren't tried."}, {"charge": "0", "starting_structures": "39", "hydrogen_is": "two H on metals", "hydrogen": [{"nearest_O_Å": 2.547, "its_metals": "Ga at 1.60 Å (3 O), Zn at 1.93 Å (3 O)", "other_H_Å": 2.342, "Bader_charge_e": -0.45}, {"nearest_O_Å": 2.65, "its_metals": "Ga at 1.67 Å (3 O), Ga at 1.68 Å (3 O)", "other_H_Å": 2.342, "Bader_charge_e": -0.46}], "from_the_chosen_site_Å": 0.63, "film's_change": {"furthest_move": "Ga by 1.06 Å", "move_over_0.5_Å": "1 Ga and 1 O", "bonds_broken": "1 Ga–O"}, "H's_wavenumbers_cm⁻¹": [1781, 1740, 1053, 919, 754, 602], "formation_energy_eV": {"r²SCAN": 4.52, "HSE06": 4.46, "DD-PBE0": 4.49, "HISS": 4.66, "HSE06, relaxed": 4.46}, "a_lower_form_one_hop_away": {"hop": "from two H on metals to H₂", "barrier_in_r²SCAN_eV": 0.68, "formation_energy_eV": {"r²SCAN": 3.95, "HSE06": 3.95, "DD-PBE0": 4.02, "HISS": 4.3, "HSE06, relaxed": 3.94}}, "to_add_for_a_free_energy_eV": {"for its O, against 0.2 bar of O₂": {"100 °C": -0.4}, "for its H, against 0.05 bar of H₂": {"100 °C": 0.66}, "note": "Those two gases can't be in equilibrium together. In H₂, water sets a far lower potential for O, which wasn't calculated."}}], "level_(+2/0)_from_the_conduction_edge_eV": {"r²SCAN": 0.73, "HSE06": 0.5, "DD-PBE0": 0.04, "HISS": 0.1, "HSE06, relaxed": 0.48}, "that_level_with_the_lower_forms_one_hop_away_eV": {"r²SCAN": 0.45, "HSE06": 0.25, "DD-PBE0": -0.19, "HISS": -0.08, "HSE06, relaxed": 0.23}, "stable_charge_at_the_conduction_edge,_before_any_hop": {"r²SCAN": "+2", "HSE06": "+2", "DD-PBE0": "+2", "HISS": "+2", "HSE06, relaxed": "+2"}, "those_methods_agree_on_it": true, "formation_energy_of_this_site's_vacancy_with_no_H,_before_any_settling_elsewhere,_by_charge_eV": {"+2": {"r²SCAN": 4.56, "HSE06": 5.03, "DD-PBE0": 6.04, "HISS": 6.31, "HSE06, relaxed": 5.05}, "0": {"r²SCAN": 3.76, "HSE06": 3.63, "DD-PBE0": 3.71, "HISS": 4.04, "HSE06, relaxed": 3.63}}, "energy_of_filling_it_from_H₂,_for_each_H,_with_electrons_at_the_conduction_edge_eV": {"from charge 0 to 0": {"r²SCAN": 0.38, "HSE06": 0.41, "DD-PBE0": 0.39, "HISS": 0.31, "HSE06, relaxed": 0.42}, "from charge +2 to 0": {"r²SCAN": -0.02, "HSE06": -0.29, "DD-PBE0": -0.77, "HISS": -0.83, "HSE06, relaxed": -0.3}}, "notes": ["In DD-PBE0 and HISS, the other charge is the stable one after that hop."], "note_on_the_runs": "A run of rough relaxations has up to four, with the time of all and the steps of the longest.", "run_times": ["rough r²SCAN relaxations of a search, in our DFT code, 23 runs (154 to 155 atoms): 34 to 550 s each on 8 vCPUs (AMD EPYC, Intel Xeon).", "relaxations with a learned potential, and not DFT, 2 runs (155 atoms): 6 s each on one shared H100.", "r²SCAN relaxation and single point, in our DFT code, 2 runs (155 atoms): 128 to 155 s each on 8 vCPUs (AMD EPYC).", "single points in HSE06, DD-PBE0, HISS, with the search for lower states, in our DFT code, 2 runs (155 atoms): 744 to 1,560 s each on 16 vCPUs (Intel Xeon).", "HSE06 relaxation and single point, in our DFT code, 2 runs (155 atoms): 364 to 1,508 s each on 16 vCPUs (AMD EPYC, Intel Xeon).", "r²SCAN force constants by finite differences, in our DFT code, 3 runs (154 to 155 atoms): 141 to 644 s each on 8 vCPUs (AMD EPYC, Intel Xeon).", "the molecule O₂ in each method, in our DFT code (2 atoms): 270 s on 8 vCPUs (AMD EPYC).", "the molecule H₂ in each method, in our DFT code (2 atoms): 46 s on one H200.", "r²SCAN relaxation and single point, in our DFT code (154 atoms): 11 s on one H200.", "single points in HSE06, DD-PBE0, HISS, with the search for lower states, in our DFT code (154 atoms): 34 s on one H200.", "HSE06 relaxation and single point, in our DFT code (154 atoms): 21 s on one H200.", "single points in r²SCAN, HSE06, DD-PBE0, HISS, with the search for lower states, in our DFT code (154 atoms): 93 s on one H200.", "single points in HSE06, with the search for lower states, in our DFT code (154 atoms): 31 s on one H200."]}